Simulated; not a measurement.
{"material": "amorphous Si₁₂Se₈₈", "family": "infrared chalcogenide glasses", "design": {"base": "Se", "second": "Si", "second_percent": 12, "third": null, "third_percent": 0, "fourth": null, "fourth_percent": 0}, "nominal_atomic_percent": {"Se": 88.0, "Si": 12.0}, "method": "A learned potential (a NEP) cooled 6 melts of about 100 atoms (starting temperature 1200 K) at 0.7 K/ps, under 0.3 GPa, and another, PET-MAD, annealed them. r²SCAN+rVV10 then relaxed each glass's atoms and volume at 0 K. The melts were cooled under a load, which was chosen to bring six trial glasses near their measured densities. So fast a quench leaves more disorder than a real glass has, and the composition may really crystallise or unmix. VASP then calculated the cells in r²SCAN+rVV10 at one k-point, without spin. A cell counts as relaxed if no force is over 0.15 eV/Å. A learned potential proposes how the ions follow a strain or a field, and directions in which it slides are pinned. That can leave one cell's modulus a fifth too high. The moduli are Voigt's averages, an upper bound. Neighbours are counted within 0.4 Å of the sum of their covalent radii but not across four-membered rings, and their means are over the atoms. The mean bond length averages each kind of bond's median. The formation energy is from the elements' crystals and molecules, whose runs had their own cutoff and k-meshes, with no correction. The electrons' responses are plain r²SCAN's. The spectrum is of independent electrons on a finer mesh, with the empty bands raised by HSE06's shift. Tauc's line is fitted where α is 100,000 to 400,000 per cm. The index is at 1550 nm, from that spectrum alone. The index leaves out the defects' absorption, below the Tauc gap or under 0.25 eV in r²SCAN. A nearly gapless cell's index can be a fifth from the others'.", "check_against_measurements": {"summary": "Against measurements on chalcogenide films and glasses, this method's mean error, and its root-mean-square error in a change, were: density 3% low and 4% (32 cases, and 1 with no value); Young's modulus 14% low and 20% (32 cases); index 7% high and 11% (18 cases); dielectric constant κ 4% high and 24% (8 cases, and 2 with no value); Tauc gap 22% low and 29% (27 cases). Over amorphous materials of all sorts, they were 1% high and 2% for 50 bond lengths, and 1% high and 13% for 53 coordination numbers. Between like materials the Tauc gap did no better than predicting no change. There were too few cases to judge dielectric constant κ. No formation energy or thermal conductivity was compared.", "properties": {"density": {"bar": "met", "least_change_taken_as_resolved": "10%"}, "Young's modulus": {"bar": "missed, with an error in a change of 20%, against a bar of 13% and 44% for predicting no change", "least_change_taken_as_resolved": "22%"}, "refractive index": {"bar": "missed, with an error in a change of 11%, against a bar of 3.5% and 22% for predicting no change", "least_change_taken_as_resolved": "13%"}, "mean bond length": {"bar": "missed, with an error in a change of 2.7% among films, against a bar of 2% and 22% for predicting no change", "least_change_taken_as_resolved": "4%"}, "mean coordination number": {"bar": "missed, with an error in a change of 13% (15% among films), against a bar of 10% and 69% for predicting no change", "least_change_taken_as_resolved": "17%"}}, "failed": {"Tauc gap, between like materials": "an error in a change of 29%, against a bar of 9% and 24% for predicting no change"}}, "remarks": ["Tauc's line is fitted to the cells' mean r²SCAN spectrum of independent electrons, raised by that much, where α is 100,000 to 400,000 cm⁻¹."], "density_g_per_cm3": {"mean": 3.896, "standard_error": 0.02, "cells": 6}, "youngs_modulus_gpa": {"mean": 11.571, "standard_error": 0.773, "cells": 6}, "refractive_index": {"mean": 2.457, "standard_error": 0.035, "cells": 4}, "static_dielectric_constant": {"mean": 6.954, "standard_error": 0.268, "cells": 2}, "tauc_gap_ev": {"mean": 1.467, "standard_error": 0.046, "cells": 4}, "mean_coordination": {"mean": 2.24, "standard_error": 0.0, "cells": 6}, "mean_bond_length_angstrom": {"mean": 2.331, "standard_error": 0.001, "cells": 6}, "formation_energy_ev_per_atom": {"mean": -0.082, "standard_error": 0.004, "cells": 6}, "reuss_lower_bound_on_youngs_modulus_gpa": 9.139, "neighbours": {"Se": {"Se": {"number": 1.455, "median_distance_angstrom": 2.362}, "Si": {"number": 0.545, "median_distance_angstrom": 2.289}}, "Si": {"Se": {"number": 4.0, "median_distance_angstrom": 2.289}}}, "spectrum": {"note": "Near and below the gap it includes the defect states that so fast a quench leaves.", "photon_energy_ev": [0.5, 1.0, 1.5, 2.0, 2.5, 3.0, 3.5, 4.0, 4.5], "epsilon_2": [0.0, 0.583, 0.118, 0.752, 3.089, 4.619, 5.569, 6.24, 6.087]}, "notes_on_the_results": {"remarks": ["Cell 2 gave no response to a field. Its gap in r²SCAN is under 0.25 eV, which is too narrow for a finite field.", "Cell 4 gave no response to a field. The electrons didn't reach self-consistency.", "HSE06's highest filled and lowest empty levels at Γ, which may be a defect's, lie 1.89, 0.26, 2.10, 1.88 eV apart in the cells. It puts the six levels on each side of the gap 0.61 eV further apart, on average, than r²SCAN does.", "The cells' own indices are 2.425, 2.536, 2.376, 2.487, and those cells' mean density is 3.884 g/cm³."]}, "run_times": ["melt and quench on a learned NEP in LAMMPS, and an anneal on PET-MAD-S 1.6, 6 runs (100 atoms): 655 to 764 s each on 4 vCPUs (Intel Xeon).", "r²SCAN+rVV10 relaxation in VASP, 6 runs (100 atoms): 822 to 2,008 s each on 16 vCPUs (AMD EPYC, Intel Xeon).", "r²SCAN response to a field in VASP, 2 runs (100 atoms): 2,092 to 2,175 s each on 16 vCPUs (AMD EPYC).", "r²SCAN+rVV10 force constants in VASP, 2 runs (100 atoms): 426 to 618 s each on 16 vCPUs (AMD EPYC).", "r²SCAN+rVV10 elastic constants in VASP, 6 runs (100 atoms): 763 to 1,428 s each on 16 vCPUs (AMD EPYC, Intel Xeon).", "HSE06 levels in VASP, 4 runs (100 atoms): 148 to 1,262 s each on 16 vCPUs (AMD EPYC, Intel Xeon).", "r²SCAN optical spectrum in VASP, 4 runs (100 atoms): 400 to 728 s each on 16 vCPUs (AMD EPYC, Intel Xeon).", "r²SCAN response to a field in VASP, with no result, 2 runs: 80 to 3,071 s each on 16 vCPUs (Intel Xeon)."]}